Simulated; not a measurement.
{"formula": "CaAgSb", "space_group": "P2_1/m", "property": "Bader charges", "method": {"name": "r²SCAN+rVV10, with Bader's analysis of the density", "program": "our DFT code", "known_error": "In our tests on over 100 crystals, our DFT code's and VASP's mean charges of an element differed by 0.01 e in the median, and by about 0.3 e at most, in perchlorates, where our DFT code's match a calculation with all the electrons."}, "notes": ["Sites are numbered by element in the order of the structure's list, and are given only where an element's atoms differ by 0.05 e or more.", "A Bader charge is not an oxidation state: in a salt it's usually smaller, and in an alloy it also counts how the atoms share the space.", "Our own script averages the atoms' charges, and gives any maximum of the density on a bond between two like atoms of a non-metal or metalloid to those atoms.", "The values leave out spin–orbit coupling."], "caution": "The crystal's structure or ground state is in some doubt; see the notes after the results.", "values": {"mean_charges_e": {"Ca": 1.4, "Ag": -0.25, "Sb": -1.15}, "charges_of_unlike_sites_e": {"Ag1": -0.27, "Ag2": -0.21, "Ag3": -0.28, "Sb1": -1.14, "Sb2": -1.02, "Sb3": -1.27}, "mean_basin_volumes_Å3": {"Ca": 14.6, "Ag": 23.0, "Sb": 35.7}}, "structure": {"cell": {"a": 7.518, "b": 4.55, "c": 12.864, "beta": 89.92}, "sites": [["Ca", "2e", 0.0224, 0.25, 0.1276], ["Ca", "2e", 0.1687, 0.25, 0.4215], ["Ca", "2e", 0.5238, 0.25, 0.2012], ["Ag", "2e", 0.1457, 0.25, 0.7098], ["Ag", "2e", 0.5013, 0.25, 0.5881], ["Ag", "2e", 0.6405, 0.25, 0.9568], ["Sb", "2e", 0.2563, 0.25, 0.9237], ["Sb", "2e", 0.7466, 0.25, 0.4097], ["Sb", "2e", 0.7648, 0.25, 0.748]], "relaxed_in": "r²SCAN+rVV10", "starting_structure": "a calculated one from the Alexandria database"}, "ground_state": {"method": "r²SCAN+rVV10", "program": "our DFT code", "energy_above_hull_meV_per_atom": 0, "magnetic_order": "none"}, "notes_on_the_results": {"notes": ["The remaining notes are on the crystal's structure and ground state.", "The ground state's band edges weren't searched for again with spin–orbit coupling, so its gap with that may be too wide.", "In r²SCAN+rVV10, a gap as narrow as this crystal's is often half the real one, or less."]}, "run_times": {"this_property": ["Our DFT code, r²SCAN+rVV10 single point with Bader charges (18 atoms, 100 k-points): 28 s on 16 vCPUs (Intel Xeon)."]}}